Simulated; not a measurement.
{"formula": "YbP5O14", "space_group": "C2/c", "property": "refractive index and optical absorption", "method": {"name": "r²SCAN by independent particles, moved to HSE06's gap, without excitons, local fields, phonons or spin–orbit coupling", "program": "dft", "known_error": "We have no test on compounds of ytterbium, and in our tests on 54 other crystals with direct gaps over 1.2 eV, it missed the refractive index measured below the gap by 3% on average."}, "notes": ["Spin–orbit coupling, which is left out, splits a partly filled f shell, and may change the gap and this spectrum markedly.", "The onsets share the error of HSE06's gap. We have no test on such magnets, and in our tests on 44 magnetic insulators of 3d metals HSE06 missed the measured gap by 0.7 eV on average.", "Coordinates of k are in the reciprocal axes of the conventional cell.", "The remaining notes are on the crystal's structure and ground state.", "r²SCAN binds trivalent Yb too weakly, by about 0.6 eV for each Yb atom beyond its usual error, and divalent YbCl₂ by 0.4, in our tests against measurement. It also puts Yb's filled 4f levels too high, which narrows the gap of a compound of divalent Yb or closes it.", "Beside the open 4f shell of trivalent Ce, Eu or Yb, the gap in r²SCAN usually opens at the 4f levels, and was 4 to 8 times too narrow in our tests on five oxides.", "With spin–orbit coupling a gap in r²SCAN is usually too narrow, so it needn't be nearer the real one than the gap without.", "r²SCAN can choose the wrong magnetic order, or give one to a crystal that really has none."], "caution": "Some of these results are doubtful; see the notes after them.", "structure": {"cell": {"a": 12.859, "b": 12.747, "c": 12.377, "beta": 91.33}, "sites": [["Yb", "4e", 0, 0.0194, 0.25], ["Yb", "4e", 0, 0.4689, 0.25], ["P", "8f", 0.0238, 0.35, 0.5336], ["P", "8f", 0.1493, 0.1691, 0.6037], ["P", "8f", 0.1455, 0.0329, -0.0007], ["P", "8f", 0.1831, 0.364, 0.8906], ["P", "8f", 0.1752, 0.2482, 0.2601], ["O", "8f", 0.0242, 0.3998, 0.4266], ["O", "8f", 0.0594, 0.4047, 0.6335], ["O", "8f", 0.0769, 0.0642, 0.0882], ["O", "8f", 0.086, 0.2408, 0.5228], ["O", "8f", 0.0902, 0.1288, 0.6942], ["O", "8f", 0.092, 0.3022, 0.9437], ["O", "8f", 0.1115, 0.0372, 0.8855], ["O", "8f", 0.1129, 0.1546, 0.2846], ["O", "8f", 0.1266, 0.3496, 0.2322], ["O", "8f", 0.1532, 0.452, 0.8206], ["O", "8f", 0.1938, 0.0834, 0.5265], ["O", "8f", 0.2454, 0.2382, 0.6365], ["O", "8f", 0.2445, 0.2735, 0.8362], ["O", "8f", 0.2494, 0.3979, 0.9929]], "relaxed_in": "r²SCAN", "starting_structure": "a calculated one from the Materials Project"}, "values": {"refractive_index_at_long_wavelengths": 1.54, "electronic_permittivity": 2.36, "refractive_index_at_589_nm": 1.54, "refractive_index_at_589_nm_by_polarisation": {"perpendicular to the bc plane": 1.53, "along b": 1.54, "along c": 1.56}, "birefringence_at_long_wavelengths": 0.026, "birefringence_at_589_nm": 0.027, "abbe_number": 110, "onset_of_direct_absorption_at_1_per_μm_eV": 5.09, "onset_above_band_gap_eV": 0.08, "onset_of_direct_absorption_at_10_per_μm_eV": 11.49, "direct_absorption_at_589_nm_per_μm": 0, "efficiency_of_an_ideal_solar_cell_0.5_μm_thick_by_direct_absorption_percent": 0.0}, "ground_state": {"method": "r²SCAN", "program": "dft", "energy_above_hull_meV_per_atom": 0, "magnetic_order": "ferromagnetic", "kind_of_order_is_decided_in_this_method": false}, "notes_on_the_results": {"notes": ["The shift to HSE06's gap, of 3.88 eV, is probably set by d or f levels. It would then be false for the other transitions, and this spectrum far from the real one.", "Every transition is moved up by 3.88 eV, which makes the least direct gap 5.02 eV, as in HSE06. That is also its band gap.", "The transition across r²SCAN's least direct gap, at the zone-boundary point k = (1, 0, 0), is forbidden or nearly so: its Kane energy 2|p|²/m is under 0.01 eV. No transition at that point up to 3.0 eV higher has a mean Kane energy of 1 eV.", "Some polarisation reaches 1 per μm at 5.07 eV, and at 5.37 eV all of them do, a spread of 0.30 eV. The first polarisation lies at 20° from c and the last at 38° from c, 57° apart. In between, the strongest absorption falls back to 0.14 per μm, at 5.22 eV.", "Up to 12 eV, the mean ε₂, smoothed by 0.1 eV, has a peak of 0.12 at 6.2 eV.", "The shift exceeds the gap that it corrects, so the strength of the absorption near the edge is uncertain. Where that absorption is strong, the index is uncertain too, even at long wavelengths. In a magnet one shift for all transitions is crude, and those within an ion's own shell, which colour many such crystals, are missing. r²SCAN misplaces the f levels of Yb, so the transitions from or to them are unreliable.", "The remaining notes are on the crystal's structure and ground state.", "The magnetic order is undecided, since the lowest states are too close to rank with confidence.", "The ground state's band edges weren't searched for again with spin–orbit coupling, so its gap with that may be too wide."]}, "run_times": {"this_property": ["HSE06 single point with band energies (80 atoms, 4 k-points, bands at 5 k-points, spin-polarised): 55 min on 32 vCPUs (Intel Xeon).", "r²SCAN single point with independent-particle optics, 2 runs (80 atoms, 36 k-points, spin-polarised): 7.4 min (1 k-point for the optics, 119 empty bands) and 34 min (243 empty bands, k·p interpolation between the k-points) on 16 vCPUs (AMD EPYC).", "Together these used 40 vCPU-hours."]}}